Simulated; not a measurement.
{"formula": "Nb3AlC", "space_group": "Cmcm", "property": "Bader charges", "method": {"name": "r²SCAN, with Bader's analysis of the density", "program": "our DFT code", "known_error": "In our tests on over 100 crystals, our DFT code's and VASP's mean charges of an element differed by 0.01 e in the median, and by about 0.3 e at most, in perchlorates, where our DFT code's match a calculation with all the electrons."}, "notes": ["A Bader charge is not an oxidation state: in a salt it's usually smaller, and in an alloy it also counts how the atoms share the space.", "Our own script averages the atoms' charges, and gives any maximum of the density on a bond between two like atoms of a non-metal or metalloid to those atoms.", "Electrons between the atoms, as in an electride, count as an atom's unless the density has a maximum there."], "structure": {"cell": {"a": 3.247, "b": 10.867, "c": 8.532}, "sites": [["Nb", "4c", 0, 0.0462, 0.25], ["Nb", "8f", 0, 0.3687, 0.0468], ["Al", "4c", 0, 0.7453, 0.25], ["C", "4a", 0, 0, 0]], "relaxed_in": "r²SCAN", "starting_structure": "a calculated one from the Alexandria database"}, "values": {"mean_charges_e": {"Nb": 0.79, "Al": -0.47, "C": -1.9}, "mean_basin_volumes_Å3": {"Nb": 15.9, "Al": 16.3, "C": 11.4}}, "ground_state": {"method": "r²SCAN", "program": "our DFT code", "energy_above_hull_meV_per_atom": 5, "magnetic_order": "none"}, "run_times": {"this_property": ["Our DFT code, r²SCAN single point with Bader charges (10 atoms, 600 k-points): 25 s on 4 vCPUs (AMD EPYC)."]}}